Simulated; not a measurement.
{"formula": "Cs2KNp3O12", "space_group": "R-3m", "property": "Bader charges", "method": {"name": "r²SCAN, with Bader's analysis of the density", "program": "our DFT code", "known_error": "In our tests on over 100 crystals, our DFT code's and VASP's mean charges of an element differed by 0.01 e in the median, and by about 0.3 e at most, in perchlorates, where our DFT code's match a calculation with all the electrons."}, "notes": ["Sites are numbered by element in the order of the structure's list, and are given only where an element's atoms differ by 0.05 e or more.", "A Bader charge is not an oxidation state: in a salt it's usually smaller, and in an alloy it also counts how the atoms share the space.", "Our own script averages the atoms' charges, and gives any maximum of the density on a bond between two like atoms of a non-metal or metalloid to those atoms.", "The values leave out spin–orbit coupling.", "The remaining notes are on the crystal's structure and ground state.", "Where empty 5f levels set the gap, that in r²SCAN can be far narrower than a hybrid functional's, and we haven't tested it against measurement.", "With spin–orbit coupling a gap in r²SCAN is usually too narrow, so it needn't be nearer the real one than the gap without."], "values": {"mean_charges_e": {"Cs": 0.92, "K": 0.89, "Np": 2.96, "O": -0.97}, "charges_of_unlike_sites_e": {"O1": -1.05, "O2": -0.89}, "mean_basin_volumes_Å3": {"Cs": 37.4, "K": 19.7, "Np": 13.4, "O": 16.9}}, "structure": {"cell": {"a": 8.043, "c": 18.172}, "sites": [["Cs", "6c", 0, 0, 0.393], ["K", "3a", 0, 0, 0], ["Np", "9d", 0.5, 0, 0.5], ["O", "18h", 0.1268, 0.8732, 0.1518], ["O", "18h", 0.147, 0.853, 0.7346]], "relaxed_in": "r²SCAN", "starting_structure": "a calculated one from the Alexandria database"}, "ground_state": {"method": "r²SCAN", "program": "our DFT code", "energy_above_hull_meV_per_atom": 27, "magnetic_order": "none"}, "run_times": {"this_property": ["Our DFT code, r²SCAN single point with Bader charges (18 atoms, 5×5×5 k-mesh): 24 s on 4 vCPUs (AMD EPYC)."]}}